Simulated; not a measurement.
{"material": "amorphous Zn₀.₆Zr₀.₄O₁.₄ on 4H-SiC", "family": "amorphous insulators on GaN and silicon carbide", "design": {"channel": "4H-SiC", "host": "Zn", "guest": "Zr", "share": 0.4, "nitrogen": 0}, "what": "one periodic stack of amorphous Zn₀.₆Zr₀.₄O₁.₄ and 4H-SiC(0001), with two interfaces", "formula": "Zn27Zr18C120H24O75Si120", "method": "Quenched from the melt with the learned potential PET-MAD, and partly relaxed in r²SCAN with the channel's inner planes held. The barriers use this stack's line-up, HSE06 edges for the channel, and dielectric-dependent PBE0 edges for the vibrating glass. The channel is two mirrored halves, whose backs are capped with hydrogen and face each other across a gap.", "check_against_measurements": {"summary": "Barriers for holes were compared with 18 photoemission values from three groups, mostly of simple oxides on GaN. A change of insulator within one group's values was 0.63 eV off, against 1.03 eV for predicting no change, but among the metal oxides alone it was hardly better than predicting no change. Barriers for electrons failed the same check (1.6 eV off, no better than no change), and oxynitrides, the interface's own dipole and the other properties are unchecked.", "properties": {"barrier for holes": {"bar": "missed, with an error in a change of 0.63 eV, where 0.5 was allowed and predicting no change gives 1.03", "least_change_taken_as_resolved": "0.65 eV"}}, "failed": {"barrier for electrons": "an error in a change of 1.63 eV, against a bar of 0.50 and 1.60 for predicting no change"}}, "known_limit": "Against 12 measured cases on GaN and SiC, ten of this method's conduction edges were within about 0.8 eV, as often high as low. MgO's was about 3 eV too low, and that of an oxide of Al and Ti 1.5 eV too high. So a change in the barrier for electrons between insulators was no better than predicting none.", "caveats": ["By our own rule, a cell is partly crystallised if its cations' strongest Bragg peak is over half a perfect crystal's. Glassy ones have 0.15 to 0.4 of it, and some lie between.", "The hybrid's gaps of these glasses can miss those of real films by about 2 eV either way. Silica's is 9.9 eV against a measured 8.9 (Afanas'ev and Stesmans, 2000), and MgO's barriers on GaN are 2.3 eV for holes and 0.1 for electrons, against a measured 1.2 and 2.8 (Supardan and colleagues, 2019)."], "quench_ps": 14.1, "partly_crystallised": false, "strongest_bragg_peak_of_the_cations": 0.272, "barriers_ev": {"electrons": -0.127, "holes": 1.575}, "r2scan_gap_at_one_k_point_ev": 2.546, "largest_force_left_ev_angstrom": 0.046, "structure_from_learned_potential": {"lattice_angstrom": [[9.228, 5.328, 0.0], [-9.228, 5.328, 0.0], [0.0, 0.0, 46.063]], "sites_fractional": [["Si", 0.9952, 0.4967, 0.5935], ["Si", 0.1676, 0.837, 0.5939], ["Si", 0.9969, 0.999, 0.5957], ["Si", 0.166, 0.3321, 0.5959], ["Si", 0.3292, 0.6632, 0.5949], ["Si", 0.3299, 0.1656, 0.5948], ["Si", 0.5005, 0.4973, 0.595], ["Si", 0.6594, 0.8324, 0.5963], ["Si", 0.4959, 0.9987, 0.5949], ["Si", 0.6675, 0.3308, 0.5939], ["Si", 0.8288, 0.6672, 0.5942], ["Si", 0.8301, 0.1608, 0.5961], ["C", 0.1637, 0.6652, 0.5815], ["C", 0.3329, 0.002, 0.5808], ["C", 0.1638, 0.1659, 0.5817], ["C", 0.3321, 0.4978, 0.5819], ["C", 0.4947, 0.8312, 0.5815], ["C", 0.499, 0.3306, 0.5814], ["C", 0.6626, 0.6673, 0.5817], ["C", 0.8293, 0.9958, 0.5821], ["C", 0.6655, 0.1629, 0.5814], ["C", 0.8313, 0.5001, 0.5806], ["C", 0.9984, 0.834, 0.5813], ["C", 0.9979, 0.3301, 0.5821], ["Si", 0.1662, 0.6664, 0.5402], ["Si", 0.3335, 0.0007, 0.54], ["Si", 0.166, 0.1666, 0.5405], ["Si", 0.3331, 0.4995, 0.5406], ["Si", 0.4992, 0.8329, 0.5405], ["Si", 0.4997, 0.3327, 0.5403], ["Si", 0.6658, 0.6672, 0.5405], ["Si", 0.8324, 0.999, 0.5408], ["Si", 0.6665, 0.1657, 0.5404], ["Si", 0.833, 0.5002, 0.5399], ["Si", 0.9997, 0.8338, 0.5403], ["Si", 0.9996, 0.3324, 0.5406], ["C", 0.1667, 0.5, 0.5267], ["C", 0.3333, 0.8333, 0.5267], ["C", 0.1667, 1.0, 0.5267], ["C", 0.3333, 0.3333, 0.5267], ["C", 0.5, 0.6667, 0.5267], ["C", 0.5, 0.1667, 0.5267], ["C", 0.6667, 0.5, 0.5267], ["C", 0.8333, 0.8333, 0.5267], ["C", 0.6667, 1.0, 0.5267], ["C", 0.8333, 0.3333, 0.5267], ["C", 0.0, 0.6667, 0.5267], ["C", 0.0, 0.1667, 0.5267], ["Si", 0.1667, 0.5, 0.4856], ["Si", 0.3333, 0.8333, 0.4856], ["Si", 0.1667, 1.0, 0.4856], ["Si", 0.3333, 0.3333, 0.4856], ["Si", 0.5, 0.6667, 0.4856], ["Si", 0.5, 0.1667, 0.4856], ["Si", 0.6667, 0.5, 0.4856], ["Si", 0.8333, 0.8333, 0.4856], ["Si", 0.6667, 1.0, 0.4856], ["Si", 0.8333, 0.3333, 0.4856], ["Si", 0.0, 0.6667, 0.4856], ["Si", 0.0, 0.1667, 0.4856], ["C", 0.1667, 0.6667, 0.4719], ["C", 0.3333, 0.0, 0.4719], ["C", 0.1667, 0.1667, 0.4719], ["C", 0.3333, 0.5, 0.4719], ["C", 0.5, 0.8333, 0.4719], ["C", 0.5, 0.3333, 0.4719], ["C", 0.6667, 0.6667, 0.4719], ["C", 0.8333, 0.0, 0.4719], ["C", 0.6667, 0.1667, 0.4719], ["C", 0.8333, 0.5, 0.4719], ["C", 0.0, 0.8333, 0.4719], ["C", 0.0, 0.3333, 0.4719], ["Si", 0.1667, 0.6667, 0.4309], ["Si", 0.3333, 0.0, 0.4309], ["Si", 0.1667, 0.1667, 0.4309], ["Si", 0.3333, 0.5, 0.4309], ["Si", 0.5, 0.8333, 0.4309], ["Si", 0.5, 0.3333, 0.4309], ["Si", 0.6667, 0.6667, 0.4309], ["Si", 0.8333, 0.0, 0.4309], ["Si", 0.6667, 0.1667, 0.4309], ["Si", 0.8333, 0.5, 0.4309], ["Si", 0.0, 0.8333, 0.4309], ["Si", 0.0, 0.3333, 0.4309], ["C", 1.0, 0.5, 0.4174], ["C", 0.1667, 0.8333, 0.4174], ["C", 0.0, 0.0, 0.4174], ["C", 0.1667, 0.3333, 0.4174], ["C", 0.3333, 0.6667, 0.4174], ["C", 0.3333, 0.1667, 0.4174], ["C", 0.5, 0.5, 0.4174], ["C", 0.6667, 0.8333, 0.4174], ["C", 0.5, 1.0, 0.4174], ["C", 0.6667, 0.3333, 0.4174], ["C", 0.8333, 0.6667, 0.4174], ["C", 0.8333, 0.1667, 0.4174], ["Si", 1.0, 0.5, 0.3763], ["Si", 0.1667, 0.8333, 0.3763], ["Si", 0.0, 0.0, 0.3763], ["Si", 0.1667, 0.3333, 0.3763], ["Si", 0.3333, 0.6667, 0.3763], ["Si", 0.3333, 0.1667, 0.3763], ["Si", 0.5, 0.5, 0.3763], ["Si", 0.6667, 0.8333, 0.3763], ["Si", 0.5, 1.0, 0.3763], ["Si", 0.6667, 0.3333, 0.3763], ["Si", 0.8333, 0.6667, 0.3763], ["Si", 0.8333, 0.1667, 0.3763], ["C", 0.1667, 0.6667, 0.3626], ["C", 0.3333, 0.0, 0.3626], ["C", 0.1667, 0.1667, 0.3626], ["C", 0.3333, 0.5, 0.3626], ["C", 0.5, 0.8333, 0.3626], ["C", 0.5, 0.3333, 0.3626], ["C", 0.6667, 0.6667, 0.3626], ["C", 0.8333, 0.0, 0.3626], ["C", 0.6667, 0.1667, 0.3626], ["C", 0.8333, 0.5, 0.3626], ["C", 0.0, 0.8333, 0.3626], ["C", 0.0, 0.3333, 0.3626], ["H", 0.1667, 0.6667, 0.3394], ["H", 0.3333, 0.0, 0.3394], ["H", 0.1667, 0.1667, 0.3394], ["H", 0.3333, 0.5, 0.3394], ["H", 0.5, 0.8333, 0.3394], ["H", 0.5, 0.3333, 0.3394], ["H", 0.6667, 0.6667, 0.3394], ["H", 0.8333, 0.0, 0.3394], ["H", 0.6667, 0.1667, 0.3394], ["H", 0.8333, 0.5, 0.3394], ["H", 0.0, 0.8333, 0.3394], ["H", 0.0, 0.3333, 0.3394], ["Si", 0.005, 0.5096, 0.9998], ["Si", 0.1676, 0.8409, 0.9997], ["Si", 0.002, 0.0082, 0.9993], ["Si", 0.1711, 0.3391, 0.9998], ["Si", 0.3359, 0.6733, 0.0002], ["Si", 0.3341, 0.1749, 0.9993], ["Si", 0.5034, 0.5079, 0.0005], ["Si", 0.6703, 0.8435, 0.9997], ["Si", 0.504, 0.008, 0.9985], ["Si", 0.6677, 0.339, 0.0002], ["Si", 0.8375, 0.6754, 0.0003], ["Si", 0.8369, 0.175, 0.0004], ["C", 0.1701, 0.6745, 0.0136], ["C", 0.3365, 0.0076, 0.0123], ["C", 0.1689, 0.173, 0.0137], ["C", 0.3358, 0.506, 0.0136], ["C", 0.5023, 0.8403, 0.0132], ["C", 0.5015, 0.3396, 0.0136], ["C", 0.6697, 0.6749, 0.0133], ["C", 0.8352, 0.0074, 0.0135], ["C", 0.6692, 0.1729, 0.0135], ["C", 0.8358, 0.5059, 0.0132], ["C", 0.0022, 0.8407, 0.0138], ["C", 0.0042, 0.3407, 0.0131], ["Si", 0.1672, 0.6681, 0.0546], ["Si", 0.334, 0.0014, 0.054], ["Si", 0.1671, 0.1676, 0.0545], ["Si", 0.3336, 0.5007, 0.0547], ["Si", 0.5004, 0.8347, 0.0544], ["Si", 0.5, 0.3342, 0.0546], ["Si", 0.6672, 0.6683, 0.0546], ["Si", 0.8335, 0.001, 0.0546], ["Si", 0.6669, 0.1675, 0.0545], ["Si", 0.8338, 0.5009, 0.0545], ["Si", 0.0004, 0.8346, 0.0545], ["Si", 0.0007, 0.3344, 0.0545], ["C", 0.1667, 0.5, 0.0682], ["C", 0.3333, 0.8333, 0.0682], ["C", 0.1667, 1.0, 0.0682], ["C", 0.3333, 0.3333, 0.0682], ["C", 0.5, 0.6667, 0.0682], ["C", 0.5, 0.1667, 0.0682], ["C", 0.6667, 0.5, 0.0682], ["C", 0.8333, 0.8333, 0.0682], ["C", 0.6667, 1.0, 0.0682], ["C", 0.8333, 0.3333, 0.0682], ["C", 0.0, 0.6667, 0.0682], ["C", 0.0, 0.1667, 0.0682], ["Si", 0.1667, 0.5, 0.1093], ["Si", 0.3333, 0.8333, 0.1093], ["Si", 0.1667, 1.0, 0.1093], ["Si", 0.3333, 0.3333, 0.1093], ["Si", 0.5, 0.6667, 0.1093], ["Si", 0.5, 0.1667, 0.1093], ["Si", 0.6667, 0.5, 0.1093], ["Si", 0.8333, 0.8333, 0.1093], ["Si", 0.6667, 1.0, 0.1093], ["Si", 0.8333, 0.3333, 0.1093], ["Si", 0.0, 0.6667, 0.1093], ["Si", 0.0, 0.1667, 0.1093], ["C", 0.1667, 0.6667, 0.123], ["C", 0.3333, 0.0, 0.123], ["C", 0.1667, 0.1667, 0.123], ["C", 0.3333, 0.5, 0.123], ["C", 0.5, 0.8333, 0.123], ["C", 0.5, 0.3333, 0.123], ["C", 0.6667, 0.6667, 0.123], ["C", 0.8333, 0.0, 0.123], ["C", 0.6667, 0.1667, 0.123], ["C", 0.8333, 0.5, 0.123], ["C", 0.0, 0.8333, 0.123], ["C", 0.0, 0.3333, 0.123], ["Si", 0.1667, 0.6667, 0.164], ["Si", 0.3333, 0.0, 0.164], ["Si", 0.1667, 0.1667, 0.164], ["Si", 0.3333, 0.5, 0.164], ["Si", 0.5, 0.8333, 0.164], ["Si", 0.5, 0.3333, 0.164], ["Si", 0.6667, 0.6667, 0.164], ["Si", 0.8333, 0.0, 0.164], ["Si", 0.6667, 0.1667, 0.164], ["Si", 0.8333, 0.5, 0.164], ["Si", 0.0, 0.8333, 0.164], ["Si", 0.0, 0.3333, 0.164], ["C", 1.0, 0.5, 0.1775], ["C", 0.1667, 0.8333, 0.1775], ["C", 0.0, 0.0, 0.1775], ["C", 0.1667, 0.3333, 0.1775], ["C", 0.3333, 0.6667, 0.1775], ["C", 0.3333, 0.1667, 0.1775], ["C", 0.5, 0.5, 0.1775], ["C", 0.6667, 0.8333, 0.1775], ["C", 0.5, 1.0, 0.1775], ["C", 0.6667, 0.3333, 0.1775], ["C", 0.8333, 0.6667, 0.1775], ["C", 0.8333, 0.1667, 0.1775], ["Si", 1.0, 0.5, 0.2186], ["Si", 0.1667, 0.8333, 0.2186], ["Si", 0.0, 0.0, 0.2186], ["Si", 0.1667, 0.3333, 0.2186], ["Si", 0.3333, 0.6667, 0.2186], ["Si", 0.3333, 0.1667, 0.2186], ["Si", 0.5, 0.5, 0.2186], ["Si", 0.6667, 0.8333, 0.2186], ["Si", 0.5, 1.0, 0.2186], ["Si", 0.6667, 0.3333, 0.2186], ["Si", 0.8333, 0.6667, 0.2186], ["Si", 0.8333, 0.1667, 0.2186], ["C", 0.1667, 0.6667, 0.2323], ["C", 0.3333, 0.0, 0.2323], ["C", 0.1667, 0.1667, 0.2323], ["C", 0.3333, 0.5, 0.2323], ["C", 0.5, 0.8333, 0.2323], ["C", 0.5, 0.3333, 0.2323], ["C", 0.6667, 0.6667, 0.2323], ["C", 0.8333, 0.0, 0.2323], ["C", 0.6667, 0.1667, 0.2323], ["C", 0.8333, 0.5, 0.2323], ["C", 0.0, 0.8333, 0.2323], ["C", 0.0, 0.3333, 0.2323], ["H", 0.1667, 0.6667, 0.2556], ["H", 0.3333, 0.0, 0.2556], ["H", 0.1667, 0.1667, 0.2556], ["H", 0.3333, 0.5, 0.2556], ["H", 0.5, 0.8333, 0.2556], ["H", 0.5, 0.3333, 0.2556], ["H", 0.6667, 0.6667, 0.2556], ["H", 0.8333, 0.0, 0.2556], ["H", 0.6667, 0.1667, 0.2556], ["H", 0.8333, 0.5, 0.2556], ["H", 0.0, 0.8333, 0.2556], ["H", 0.0, 0.3333, 0.2556], ["O", 0.9433, 0.6629, 0.6816], ["O", 0.1443, 0.9811, 0.6861], ["O", 0.1586, 0.837, 0.9642], ["O", 0.9418, 0.6035, 0.734], ["O", 0.2888, 0.8215, 0.6816], ["O", 0.3336, 0.0499, 0.9088], ["O", 0.8298, 0.0655, 0.9005], ["O", 0.8416, 0.1832, 0.9642], ["O", 0.148, 0.1873, 0.9014], ["Zr", 0.0032, 0.5066, 0.8315], ["Zn", 0.5952, 0.8711, 0.8414], ["O", 0.9987, 0.0117, 0.6315], ["Zr", 0.5295, 0.5121, 0.8777], ["O", 0.6566, 0.4384, 0.8621], ["O", 0.8148, 0.2929, 0.6936], ["Zn", 0.2195, 0.555, 0.889], ["O", 0.3355, 0.1894, 0.9635], ["Zn", 0.9716, 0.6764, 0.8904], ["Zn", 0.1445, 0.4917, 0.6518], ["O", 0.5206, 0.0227, 0.963], ["O", 0.1753, 0.8465, 0.6292], ["O", 0.6018, 0.958, 0.6927], ["Zn", 0.5183, 0.2253, 0.7697], ["Zr", 0.9852, 0.2224, 0.8779], ["Zn", 0.8181, 0.3071, 0.6518], ["O", 0.8349, 0.4956, 0.7999], ["O", 0.6762, 0.3275, 0.6291], ["O", 0.0464, 0.1772, 0.8402], ["O", 0.8362, 0.5003, 0.9104], ["Zn", 0.7364, 0.3291, 0.8843], ["O", 0.43, 0.7501, 0.8035], ["Zn", 0.6081, 0.141, 0.7035], ["O", 0.2318, 0.7321, 0.9036], ["Zr", 0.2915, 0.3032, 0.9307], ["Zn", 0.2521, 0.3281, 0.7652], ["O", 0.995, 0.6518, 0.8514], ["O", 0.1762, 0.3412, 0.9637], ["O", 0.9148, 0.1549, 0.7505], ["Zn", 0.8184, 0.9841, 0.6576], ["O", 0.6213, 0.1456, 0.9089], ["O", 0.4995, 0.3617, 0.9162], ["O", 0.1735, 0.3366, 0.6323], ["Zn", 0.3271, 0.0056, 0.6575], ["O", 0.7555, 0.8188, 0.6864], ["O", 0.3594, 0.5131, 0.9112], ["Zr", 0.9872, 0.2793, 0.715], ["O", 0.5083, 0.519, 0.9645], ["O", 0.6479, 0.4653, 0.684], ["O", 0.3491, 0.3712, 0.859], ["Zn", 0.363, 0.566, 0.8276], ["O", 0.5091, 0.4865, 0.6303], ["Zn", 0.664, 0.4088, 0.8225], ["O", 0.1047, 0.4879, 0.6912], ["O", 0.3398, 0.6737, 0.9643], ["Zr", 0.9578, 0.6687, 0.7739], ["O", 0.7201, 0.8648, 0.7527], ["Zr", 0.2439, 0.2276, 0.8276], ["Zr", 0.3149, 0.7914, 0.7739], ["Zn", 0.0091, 0.6809, 0.6435], ["O", 0.1278, 0.1196, 0.7862], ["O", 0.5309, 0.8553, 0.9138], ["O", 0.6435, 0.8403, 0.632], ["O", 0.1234, 0.6487, 0.7927], ["Zr", 0.9024, 0.0102, 0.7808], ["O", 0.8749, 0.322, 0.8564], ["Zn", 0.2776, 0.5758, 0.7155], ["O", 0.5398, 0.6765, 0.8531], ["O", 0.0183, 0.5176, 0.9642], ["O", 0.4639, 0.1696, 0.683], ["O", 0.8368, 0.6769, 0.9645], ["Zn", 0.4143, 0.0571, 0.8265], ["O", 0.9879, 0.1491, 0.6839], ["Zn", 0.4849, 0.1672, 0.9395], ["O", 0.9879, 0.4924, 0.6299], ["Zr", 0.4754, 0.3519, 0.7137], ["O", 0.2502, 0.055, 0.8454], ["O", 0.5359, 0.5548, 0.7281], ["O", 0.7479, 0.9533, 0.8113], ["Zr", 0.6046, 0.7633, 0.7174], ["O", 0.6646, 0.8529, 0.9635], ["Zn", 0.0086, 0.351, 0.9455], ["O", 0.3235, 0.6539, 0.631], ["Zn", 0.5257, 0.3232, 0.6523], ["O", 0.3896, 0.0006, 0.7835], ["Zn", 0.6023, 0.8042, 0.785], ["O", 0.4831, 0.9615, 0.8526], ["O", 0.6589, 0.3415, 0.9645], ["Zn", 0.1659, 0.022, 0.8844], ["O", 0.1798, 0.3925, 0.7355], ["Zr", 0.5054, 0.6811, 0.937], ["O", 0.3214, 0.1646, 0.631], ["O", 0.9269, 0.8327, 0.7792], ["Zn", 0.0134, 0.8745, 0.9428], ["Zn", 0.7556, 0.6594, 0.6683], ["O", 0.3985, 0.7453, 0.7394], ["O", 0.6523, 0.6512, 0.9137], ["Zn", 0.1776, 0.6895, 0.9441], ["Zr", 0.4102, 0.9333, 0.8936], ["O", 0.3449, 0.2219, 0.7465], ["Zr", 0.1157, 0.7948, 0.7045], ["O", 0.8282, 0.1535, 0.6317], ["O", 0.4818, 0.9889, 0.6307], ["O", 0.3198, 0.3259, 0.6824], ["Zr", 0.701, 0.0393, 0.9332], ["O", 0.4881, 0.2542, 0.809], ["O", 0.4361, 0.6563, 0.6839], ["O", 0.012, 0.8567, 0.9028], ["O", 0.0013, 0.0145, 0.9646], ["O", 0.1878, 0.5276, 0.8478], ["Zn", 0.8041, 0.4645, 0.7078], ["Zn", 0.3866, 0.4989, 0.6578], ["Zr", 0.4712, 0.8368, 0.6606], ["O", 0.3234, 0.4113, 0.8013], ["O", 0.167, 0.8442, 0.7482], ["O", 0.6198, 0.2886, 0.7338], ["Zr", 0.7002, 0.5124, 0.9371], ["Zn", 0.2226, 0.032, 0.7657], ["O", 0.8313, 0.6712, 0.6292], ["Zr", 0.1519, 0.1464, 0.663], ["O", 0.0535, 0.3877, 0.9061]]}, "structure_after_r2scan": {"lattice_angstrom": [[9.228, 5.328, 0.0], [-9.228, 5.328, 0.0], [0.0, 0.0, 46.063]], "sites_fractional": [["Si", 0.9947, 0.4944, 0.5936], ["Si", 0.1667, 0.8338, 0.5938], ["Si", 0.9965, 0.9959, 0.5953], ["Si", 0.1664, 0.3301, 0.5962], ["Si", 0.3284, 0.6605, 0.5945], ["Si", 0.3293, 0.1624, 0.5949], ["Si", 0.501, 0.495, 0.5954], ["Si", 0.6595, 0.8293, 0.5958], ["Si", 0.4954, 0.995, 0.5953], ["Si", 0.6671, 0.3283, 0.5941], ["Si", 0.8284, 0.6647, 0.594], ["Si", 0.8301, 0.1581, 0.596], ["C", 0.1631, 0.6628, 0.5813], ["C", 0.3327, 0.9992, 0.581], ["C", 0.1637, 0.1637, 0.5819], ["C", 0.3326, 0.4956, 0.582], ["C", 0.4946, 0.8288, 0.5814], ["C", 0.4985, 0.3282, 0.5816], ["C", 0.6623, 0.6646, 0.5815], ["C", 0.8293, 0.9936, 0.5819], ["C", 0.665, 0.1605, 0.5816], ["C", 0.8306, 0.4976, 0.5807], ["C", 0.9981, 0.8313, 0.5811], ["C", 0.998, 0.3282, 0.5823], ["Si", 0.166, 0.666, 0.5402], ["Si", 0.3336, 0.0003, 0.5401], ["Si", 0.1661, 0.1663, 0.5406], ["Si", 0.3333, 0.4991, 0.5406], ["Si", 0.4991, 0.8325, 0.5404], ["Si", 0.4996, 0.3322, 0.5404], ["Si", 0.6656, 0.6666, 0.5404], ["Si", 0.8324, 0.9986, 0.5407], ["Si", 0.6662, 0.1651, 0.5405], ["Si", 0.8329, 0.4997, 0.54], ["Si", 0.9996, 0.8333, 0.5402], ["Si", 0.9997, 0.332, 0.5407], ["C", 0.1667, 0.5, 0.5267], ["C", 0.3333, 0.8333, 0.5267], ["C", 0.1667, 1.0, 0.5267], ["C", 0.3333, 0.3333, 0.5267], ["C", 0.5, 0.6667, 0.5267], ["C", 0.5, 0.1667, 0.5267], ["C", 0.6667, 0.5, 0.5267], ["C", 0.8333, 0.8333, 0.5267], ["C", 0.6667, 1.0, 0.5267], ["C", 0.8333, 0.3333, 0.5267], ["C", 0.0, 0.6667, 0.5267], ["C", 0.0, 0.1667, 0.5267], ["Si", 0.1667, 0.5, 0.4856], ["Si", 0.3333, 0.8333, 0.4856], ["Si", 0.1667, 1.0, 0.4856], ["Si", 0.3333, 0.3333, 0.4856], ["Si", 0.5, 0.6667, 0.4856], ["Si", 0.5, 0.1667, 0.4856], ["Si", 0.6667, 0.5, 0.4856], ["Si", 0.8333, 0.8333, 0.4856], ["Si", 0.6667, 1.0, 0.4856], ["Si", 0.8333, 0.3333, 0.4856], ["Si", 0.0, 0.6667, 0.4856], ["Si", 0.0, 0.1667, 0.4856], ["C", 0.1667, 0.6667, 0.4719], ["C", 0.3333, 0.0, 0.4719], ["C", 0.1667, 0.1667, 0.4719], ["C", 0.3333, 0.5, 0.4719], ["C", 0.5, 0.8333, 0.4719], ["C", 0.5, 0.3333, 0.4719], ["C", 0.6667, 0.6667, 0.4719], ["C", 0.8333, 0.0, 0.4719], ["C", 0.6667, 0.1667, 0.4719], ["C", 0.8333, 0.5, 0.4719], ["C", 0.0, 0.8333, 0.4719], ["C", 0.0, 0.3333, 0.4719], ["Si", 0.1667, 0.6667, 0.4309], ["Si", 0.3333, 0.0, 0.4309], ["Si", 0.1667, 0.1667, 0.4309], ["Si", 0.3333, 0.5, 0.4309], ["Si", 0.5, 0.8333, 0.4309], ["Si", 0.5, 0.3333, 0.4309], ["Si", 0.6667, 0.6667, 0.4309], ["Si", 0.8333, 0.0, 0.4309], ["Si", 0.6667, 0.1667, 0.4309], ["Si", 0.8333, 0.5, 0.4309], ["Si", 0.0, 0.8333, 0.4309], ["Si", 0.0, 0.3333, 0.4309], ["C", 1.0, 0.5, 0.4174], ["C", 0.1667, 0.8333, 0.4174], ["C", 0.0, 0.0, 0.4174], ["C", 0.1667, 0.3333, 0.4174], ["C", 0.3333, 0.6667, 0.4174], ["C", 0.3333, 0.1667, 0.4174], ["C", 0.5, 0.5, 0.4174], ["C", 0.6667, 0.8333, 0.4174], ["C", 0.5, 1.0, 0.4174], ["C", 0.6667, 0.3333, 0.4174], ["C", 0.8333, 0.6667, 0.4174], ["C", 0.8333, 0.1667, 0.4174], ["Si", 1.0, 0.5, 0.3763], ["Si", 0.1667, 0.8333, 0.3763], ["Si", 0.0, 0.0, 0.3763], ["Si", 0.1667, 0.3333, 0.3763], ["Si", 0.3333, 0.6667, 0.3763], ["Si", 0.3333, 0.1667, 0.3763], ["Si", 0.5, 0.5, 0.3763], ["Si", 0.6667, 0.8333, 0.3763], ["Si", 0.5, 1.0, 0.3763], ["Si", 0.6667, 0.3333, 0.3763], ["Si", 0.8333, 0.6667, 0.3763], ["Si", 0.8333, 0.1667, 0.3763], ["C", 0.1667, 0.6667, 0.3626], ["C", 0.3333, 0.0, 0.3626], ["C", 0.1667, 0.1667, 0.3626], ["C", 0.3333, 0.5, 0.3626], ["C", 0.5, 0.8333, 0.3626], ["C", 0.5, 0.3333, 0.3626], ["C", 0.6667, 0.6667, 0.3626], ["C", 0.8333, 0.0, 0.3626], ["C", 0.6667, 0.1667, 0.3626], ["C", 0.8333, 0.5, 0.3626], ["C", 0.0, 0.8333, 0.3626], ["C", 0.0, 0.3333, 0.3626], ["H", 0.1667, 0.6667, 0.3394], ["H", 0.3333, 0.0, 0.3394], ["H", 0.1667, 0.1667, 0.3394], ["H", 0.3333, 0.5, 0.3394], ["H", 0.5, 0.8333, 0.3394], ["H", 0.5, 0.3333, 0.3394], ["H", 0.6667, 0.6667, 0.3394], ["H", 0.8333, 0.0, 0.3394], ["H", 0.6667, 0.1667, 0.3394], ["H", 0.8333, 0.5, 0.3394], ["H", 0.0, 0.8333, 0.3394], ["H", 0.0, 0.3333, 0.3394], ["Si", 0.0047, 0.5063, 1.0], ["Si", 0.1675, 0.8375, 0.9997], ["Si", 0.0013, 0.0044, 0.9993], ["Si", 0.1707, 0.3358, 0.0001], ["Si", 0.3362, 0.6699, 0.0003], ["Si", 0.3338, 0.1712, 0.9996], ["Si", 0.5028, 0.5039, 0.0008], ["Si", 0.6695, 0.8393, 1.0], ["Si", 0.5038, 0.0047, 0.9989], ["Si", 0.6671, 0.3353, 0.0005], ["Si", 0.8368, 0.6715, 0.0004], ["Si", 0.8361, 0.1716, 0.0007], ["C", 0.1703, 0.6716, 0.0136], ["C", 0.3362, 0.0044, 0.0125], ["C", 0.1682, 0.1696, 0.0137], ["C", 0.3356, 0.503, 0.0137], ["C", 0.5019, 0.8372, 0.0133], ["C", 0.5011, 0.3364, 0.0138], ["C", 0.6694, 0.6716, 0.0134], ["C", 0.8348, 0.0043, 0.0135], ["C", 0.6689, 0.17, 0.0137], ["C", 0.8356, 0.5029, 0.0133], ["C", 0.0018, 0.8374, 0.0137], ["C", 0.0037, 0.3377, 0.0132], ["Si", 0.1673, 0.6676, 0.0545], ["Si", 0.3339, 0.0007, 0.054], ["Si", 0.1669, 0.167, 0.0545], ["Si", 0.3336, 0.5002, 0.0547], ["Si", 0.5002, 0.8342, 0.0544], ["Si", 0.4998, 0.3336, 0.0547], ["Si", 0.6672, 0.6677, 0.0546], ["Si", 0.8334, 0.0004, 0.0545], ["Si", 0.6668, 0.1669, 0.0546], ["Si", 0.8338, 0.5004, 0.0545], ["Si", 0.0003, 0.834, 0.0545], ["Si", 0.0006, 0.3339, 0.0545], ["C", 0.1667, 0.5, 0.0682], ["C", 0.3333, 0.8333, 0.0682], ["C", 0.1667, 1.0, 0.0682], ["C", 0.3333, 0.3333, 0.0682], ["C", 0.5, 0.6667, 0.0682], ["C", 0.5, 0.1667, 0.0682], ["C", 0.6667, 0.5, 0.0682], ["C", 0.8333, 0.8333, 0.0682], ["C", 0.6667, 1.0, 0.0682], ["C", 0.8333, 0.3333, 0.0682], ["C", 0.0, 0.6667, 0.0682], ["C", 0.0, 0.1667, 0.0682], ["Si", 0.1667, 0.5, 0.1093], ["Si", 0.3333, 0.8333, 0.1093], ["Si", 0.1667, 1.0, 0.1093], ["Si", 0.3333, 0.3333, 0.1093], ["Si", 0.5, 0.6667, 0.1093], ["Si", 0.5, 0.1667, 0.1093], ["Si", 0.6667, 0.5, 0.1093], ["Si", 0.8333, 0.8333, 0.1093], ["Si", 0.6667, 1.0, 0.1093], ["Si", 0.8333, 0.3333, 0.1093], ["Si", 0.0, 0.6667, 0.1093], ["Si", 0.0, 0.1667, 0.1093], ["C", 0.1667, 0.6667, 0.123], ["C", 0.3333, 0.0, 0.123], ["C", 0.1667, 0.1667, 0.123], ["C", 0.3333, 0.5, 0.123], ["C", 0.5, 0.8333, 0.123], ["C", 0.5, 0.3333, 0.123], ["C", 0.6667, 0.6667, 0.123], ["C", 0.8333, 0.0, 0.123], ["C", 0.6667, 0.1667, 0.123], ["C", 0.8333, 0.5, 0.123], ["C", 0.0, 0.8333, 0.123], ["C", 0.0, 0.3333, 0.123], ["Si", 0.1667, 0.6667, 0.164], ["Si", 0.3333, 0.0, 0.164], ["Si", 0.1667, 0.1667, 0.164], ["Si", 0.3333, 0.5, 0.164], ["Si", 0.5, 0.8333, 0.164], ["Si", 0.5, 0.3333, 0.164], ["Si", 0.6667, 0.6667, 0.164], ["Si", 0.8333, 0.0, 0.164], ["Si", 0.6667, 0.1667, 0.164], ["Si", 0.8333, 0.5, 0.164], ["Si", 0.0, 0.8333, 0.164], ["Si", 0.0, 0.3333, 0.164], ["C", 1.0, 0.5, 0.1775], ["C", 0.1667, 0.8333, 0.1775], ["C", 0.0, 0.0, 0.1775], ["C", 0.1667, 0.3333, 0.1775], ["C", 0.3333, 0.6667, 0.1775], ["C", 0.3333, 0.1667, 0.1775], ["C", 0.5, 0.5, 0.1775], ["C", 0.6667, 0.8333, 0.1775], ["C", 0.5, 1.0, 0.1775], ["C", 0.6667, 0.3333, 0.1775], ["C", 0.8333, 0.6667, 0.1775], ["C", 0.8333, 0.1667, 0.1775], ["Si", 1.0, 0.5, 0.2186], ["Si", 0.1667, 0.8333, 0.2186], ["Si", 0.0, 0.0, 0.2186], ["Si", 0.1667, 0.3333, 0.2186], ["Si", 0.3333, 0.6667, 0.2186], ["Si", 0.3333, 0.1667, 0.2186], ["Si", 0.5, 0.5, 0.2186], ["Si", 0.6667, 0.8333, 0.2186], ["Si", 0.5, 1.0, 0.2186], ["Si", 0.6667, 0.3333, 0.2186], ["Si", 0.8333, 0.6667, 0.2186], ["Si", 0.8333, 0.1667, 0.2186], ["C", 0.1667, 0.6667, 0.2323], ["C", 0.3333, 0.0, 0.2323], ["C", 0.1667, 0.1667, 0.2323], ["C", 0.3333, 0.5, 0.2323], ["C", 0.5, 0.8333, 0.2323], ["C", 0.5, 0.3333, 0.2323], ["C", 0.6667, 0.6667, 0.2323], ["C", 0.8333, 0.0, 0.2323], ["C", 0.6667, 0.1667, 0.2323], ["C", 0.8333, 0.5, 0.2323], ["C", 0.0, 0.8333, 0.2323], ["C", 0.0, 0.3333, 0.2323], ["H", 0.1667, 0.6667, 0.2556], ["H", 0.3333, 0.0, 0.2556], ["H", 0.1667, 0.1667, 0.2556], ["H", 0.3333, 0.5, 0.2556], ["H", 0.5, 0.8333, 0.2556], ["H", 0.5, 0.3333, 0.2556], ["H", 0.6667, 0.6667, 0.2556], ["H", 0.8333, 0.0, 0.2556], ["H", 0.6667, 0.1667, 0.2556], ["H", 0.8333, 0.5, 0.2556], ["H", 0.0, 0.8333, 0.2556], ["H", 0.0, 0.3333, 0.2556], ["O", 0.9378, 0.646, 0.6816], ["O", 0.1406, 0.9618, 0.686], ["O", 0.1589, 0.8322, 0.9643], ["O", 0.942, 0.5773, 0.7336], ["O", 0.2849, 0.8036, 0.6808], ["O", 0.3351, 0.0344, 0.9091], ["O", 0.8311, 0.0536, 0.9021], ["O", 0.8396, 0.1775, 0.9645], ["O", 0.1484, 0.1731, 0.9026], ["Zr", 0.0029, 0.487, 0.8319], ["Zn", 0.5881, 0.8462, 0.8398], ["O", 0.9978, 0.0034, 0.6312], ["Zr", 0.5288, 0.4946, 0.8779], ["O", 0.6544, 0.4192, 0.8625], ["O", 0.8105, 0.2748, 0.6931], ["Zn", 0.2192, 0.5422, 0.8891], ["O", 0.3348, 0.1827, 0.9638], ["Zn", 0.985, 0.6636, 0.8914], ["Zn", 0.1439, 0.4927, 0.6519], ["O", 0.5205, 0.0165, 0.9633], ["O", 0.1723, 0.8418, 0.6292], ["O", 0.5941, 0.9366, 0.6936], ["Zn", 0.5134, 0.1989, 0.7696], ["Zr", 0.9859, 0.2063, 0.8791], ["Zn", 0.8168, 0.2988, 0.6514], ["O", 0.8345, 0.4732, 0.8005], ["O", 0.6767, 0.3251, 0.6294], ["O", 0.0468, 0.1585, 0.8416], ["O", 0.8369, 0.4879, 0.9108], ["Zn", 0.7393, 0.3159, 0.8848], ["O", 0.428, 0.7244, 0.8027], ["Zn", 0.6036, 0.1218, 0.703], ["O", 0.2292, 0.7195, 0.9034], ["Zr", 0.29, 0.2954, 0.9317], ["Zn", 0.2426, 0.3002, 0.7654], ["O", 0.9986, 0.6332, 0.8521], ["O", 0.1754, 0.3363, 0.964], ["O", 0.9071, 0.1282, 0.7497], ["Zn", 0.8182, 0.969, 0.6567], ["O", 0.6217, 0.1345, 0.909], ["O", 0.498, 0.3496, 0.9171], ["O", 0.1759, 0.3342, 0.6327], ["Zn", 0.3236, 0.9886, 0.6573], ["O", 0.7474, 0.7983, 0.6854], ["O", 0.36, 0.5027, 0.911], ["Zr", 0.9796, 0.2577, 0.7149], ["O", 0.5078, 0.5123, 0.9648], ["O", 0.6418, 0.4453, 0.6843], ["O", 0.349, 0.3514, 0.859], ["Zn", 0.3592, 0.5393, 0.8275], ["O", 0.512, 0.4841, 0.6308], ["Zn", 0.6627, 0.3861, 0.8229], ["O", 0.1034, 0.4664, 0.6914], ["O", 0.3413, 0.6679, 0.9642], ["Zr", 0.9555, 0.6423, 0.7736], ["O", 0.7158, 0.8327, 0.7521], ["Zr", 0.2411, 0.2048, 0.8282], ["Zr", 0.3136, 0.7691, 0.7735], ["Zn", 0.005, 0.6785, 0.6433], ["O", 0.122, 0.095, 0.7865], ["O", 0.5295, 0.845, 0.9143], ["O", 0.6435, 0.834, 0.6316], ["O", 0.1229, 0.6274, 0.7925], ["Zr", 0.8965, 0.9828, 0.7799], ["O", 0.875, 0.3038, 0.857], ["Zn", 0.2778, 0.5471, 0.7155], ["O", 0.5372, 0.654, 0.8524], ["O", 0.0186, 0.5133, 0.9643], ["O", 0.4586, 0.1508, 0.6827], ["O", 0.8354, 0.6697, 0.9645], ["Zn", 0.4127, 0.0359, 0.8263], ["O", 0.9822, 0.1273, 0.6839], ["Zn", 0.483, 0.1576, 0.9393], ["O", 0.9867, 0.4901, 0.6301], ["Zr", 0.4691, 0.3289, 0.714], ["O", 0.2515, 0.0359, 0.8465], ["O", 0.5214, 0.5303, 0.7274], ["O", 0.743, 0.9241, 0.8103], ["Zr", 0.5982, 0.7422, 0.7164], ["O", 0.663, 0.8442, 0.9637], ["Zn", 0.006, 0.3459, 0.9459], ["O", 0.3201, 0.6503, 0.6306], ["Zn", 0.5189, 0.3059, 0.6521], ["O", 0.3863, 0.9775, 0.7835], ["Zn", 0.5985, 0.769, 0.7844], ["O", 0.4821, 0.9407, 0.852], ["O", 0.6585, 0.3349, 0.9649], ["Zn", 0.1665, 0.0083, 0.8858], ["O", 0.1687, 0.3684, 0.7366], ["Zr", 0.5063, 0.6712, 0.937], ["O", 0.3209, 0.1588, 0.6312], ["O", 0.927, 0.8082, 0.7785], ["Zn", 0.0104, 0.8662, 0.9432], ["Zn", 0.74, 0.635, 0.6667], ["O", 0.3954, 0.7221, 0.7389], ["O", 0.6507, 0.638, 0.9136], ["Zn", 0.1807, 0.6862, 0.9446], ["Zr", 0.4112, 0.9201, 0.8931], ["O", 0.3393, 0.1979, 0.7467], ["Zr", 0.1127, 0.773, 0.7042], ["O", 0.8294, 0.1474, 0.6316], ["O", 0.4808, 0.9797, 0.6311], ["O", 0.3134, 0.3058, 0.683], ["Zr", 0.6996, 0.0296, 0.9342], ["O", 0.4883, 0.2315, 0.809], ["O", 0.4298, 0.6367, 0.6826], ["O", 0.0118, 0.8407, 0.9034], ["O", 0.9989, 0.0076, 0.9646], ["O", 0.1875, 0.5073, 0.848], ["Zn", 0.8011, 0.4472, 0.7069], ["Zn", 0.3716, 0.4726, 0.6571], ["Zr", 0.4704, 0.8213, 0.66], ["O", 0.3228, 0.3861, 0.8012], ["O", 0.1649, 0.8209, 0.7478], ["O", 0.6148, 0.2671, 0.7338], ["Zr", 0.7029, 0.5038, 0.9373], ["Zn", 0.2162, 0.0068, 0.7655], ["O", 0.8307, 0.6705, 0.629], ["Zr", 0.1477, 0.1267, 0.6634], ["O", 0.0538, 0.3748, 0.9064]]}, "definitions": "The barrier for holes is the channel's valence edge less the insulator's, and that for electrons is the insulator's conduction edge less the channel's. By our own rule, the glass's valence edge passes over one filled level for every 20 anions, which in oxides usually puts it 0.2 to 0.7 eV under the highest, and with nitrogen can put it further. Its conduction edge passes over up to as many empty levels that are spread over fewer than ten atoms.", "run_times": ["r²SCAN and HSE06 on the channel's crystal (8 atoms): 8 s on 16 vCPUs (Intel Xeon).", "melt, quench and vibrations of the glass with PET-MAD, 6 runs (120 atoms): 1,782 to 2,508 s each on 4 vCPUs (AMD EPYC).", "r²SCAN relaxation of the glass in the DFT code, 6 runs (120 atoms): 256 to 1,045 s each on 16 vCPUs (Intel Xeon).", "levels of the glass in the DFT code, once with HSE06 and twice with dielectric-dependent PBE0, 6 runs (120 atoms): 547 to 1,359 s each on 16 vCPUs (Intel Xeon).", "melt and quench of the insulator on the channel with PET-MAD, 10 runs (288 atoms): 636 to 2,735 s each on 16 vCPUs (AMD EPYC, Intel Xeon).", "r²SCAN relaxation of the stack in the DFT code, 10 runs (384 atoms): 266 to 591 s each on 16 vCPUs (Intel Xeon)."]}